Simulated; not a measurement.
{"compound": "Al(C11H22N3Si2)(Me)2", "formula": "C13H28AlN3Si2", "g_per_mol": 309.5, "ligands_with_charges_guessed_from_their_bond_lengths": {"C11H22N3Si2": "C[Si](C)(C)[N-]c1cccc(N[Si](C)(C)C)n1, bound by 2 N", "Me": "[CH3-], bound by 1 C"}, "crystal": "The start is a measured structure (at 100 K, Bawari et al., 2019, doi:10.1039/c8dt05105d; COD 7049785). As it's used here, it's in P2_1/c and is made of molecules, with 4 C13H28AlN3Si2 in a primitive cell.", "method": "Plane-wave PAW DFT in VASP 6.6.1, at 520 eV, without spin–orbit coupling. rev-vdW-DF2 relaxed the crystal, with its cell and in its starting symmetry unless a mode at Γ proved clearly unstable, and the free molecule. r²SCAN-D4, r²SCAN+rVV10 and, in all but the dearest crystals, PBE0-D4 are single points on those structures. The compound is taken to stay this crystal and to evaporate whole: melting, other crystal forms, the loss of a ligand and decomposition weren't calculated, so a value doesn't show that it can be sublimed. Each molecule is in a cube that keeps it over 9 Å from its images, with a dipole correction. The crystal's k-mesh is 3×2×1 for its energies, in a primitive cell of 6.3×13.5×22.3 Å, and repeats over at least 10.5 Å for its relaxation. PBE0's exact exchange is cut off at 7 Å in both phases. No larger or smaller molecule was tried in the vapour. Its vibrations weren't calculated, so it has no vapour pressure, and the crystal's stability is untested.", "known_errors": ["In a check against measurements, rev-vdW-DF2 met our marks for enthalpies and temperatures, but missed our mark for changes between like compounds. They're mostly halides, carbonyls, cyclopentadienyls and β-diketonates, with no amide or alkoxide. Some vibrations, single points and gases' shapes were redone after its first scores.", "On 69 measured crystals the enthalpy's mean error was 13% in rev-vdW-DF2, 13% in r²SCAN-D4, 19% in r²SCAN+rVV10 and 11% in PBE0-D4, with biases of +8%, +3%, +17% and +3%. Part of that is the measurements', as two of one compound differ by 13% on average, in the 39 that have several. In rev-vdW-DF2 the change between 92 like pairs was off by 14 kJ/mol (81% of its mean size), with the right sign in 40 of the 53 changes of 10 kJ/mol or more.", "On 29, the kelvins at which a measured pressure is reached were off by 8%, 12%, 8% and 12%, in that order of methods, and the pressures by a mean 1.0, 1.6, 1.0 and 1.7 powers of ten. For the 16 metal-organics, hypothetical packings included, log10 of the calculated pressure over the measured one averaged +1.2, +1.9, +0.1 and +2.4, and 9 M(acac)3's entropies of sublimation were 12 to 20% too high, which r²SCAN+rVV10's high enthalpies offset.", "Hypothetical packings were off by 24% in 25 enthalpies and 15% in 6 temperatures, in rev-vdW-DF2. The worst temperature, ZrBr4's, was off by -44%.", "A second DFT program, our DFT code, repeated 44 early crystals' static energies on the same structures. It differed by a mean 1.5% in r²SCAN+rVV10, but was always lower in rev-vdW-DF2: by 4 to 7% for compounds with carbon, and by up to 18% for halides.", "In small crystals, 680 eV (six tested) or finer grids (five) moved the static energies by 0.6% at most. Another 3 Å on the least vacuum and the mesh's least repeat (eleven) moved them by up to 0.3%, or 2% in SbI3. A larger cell for the vibrations moved six crystals' entropies by up to 1.6%, and their lowest optical modes by up to 7%, but in 39 whose first cell had forces of over 0.04 eV/Å it moved the entropy by up to 6%, and in 17 of those a low mode by 10 to 58%. ", "For a random 30 early molecules of over 35 atoms, a longer search of the gas's shapes, from another seed, gained at most 0.6 kJ/mol (0.3% of the static energy). "], "spin": {"net_unpaired_electrons": "0", "about": "No other spin of the crystal's own molecule was calculated."}, "sublimation": [{"change": "Al(C11H22N3Si2)(Me)2, crystal → Al(C11H22N3Si2)(Me)2, gas", "static_energy_kJ_per_mol": {"rev-vdW-DF2": 119.7, "r²SCAN-D4": 109.5, "r²SCAN+rVV10": 119.6, "PBE0-D4": 109.6, "range": "10.2 kJ/mol, 9% of their mean size"}, "enthalpy_at_298_K_kJ_per_mol_guessed_as_2RT_less": {"rev-vdW-DF2": 114.8, "r²SCAN-D4": 104.6, "r²SCAN+rVV10": 114.6, "PBE0-D4": 104.7, "range": "10.2 kJ/mol, 9% of their mean size"}}], "parts_of_the_first_static_energy_kJ_per_mol": {"parting_the_rigid_molecules_in_rev-vdW-DF2": 125.7, "their_relaxing_in_the_gas_in_rev-vdW-DF2": -5.9, "the_D4_term_of_r²SCAN-D4": 74.0, "the_D4_term_of_PBE0-D4": 120.9}, "in_rev-vdW-DF2": {"mean_bonds_Å": {"measured": {"Al–N": 1.943, "Al–C": 1.957}, "relaxed_crystal": {"Al–N": 1.955, "Al–C": 1.979}, "gas": {"Al–N": 1.957, "Al–C": 1.971}}, "crystal": {"density_g_per_cm3": 1.085, "short_contacts_between_molecules_Å": {"C···H": 2.63, "H···H": 2.16, "C···C": 3.32, "Al···C": 3.95}, "space_group": "P2_1/c", "hall_symbol": "-P 2ybc", "cell_Å_and_degrees": [6.322, 13.484, 22.32, 90.0, 95.089, 90.0], "fractional_sites": "Si 0.5447 0.1805 0.9318; Si 0.9238 0.4019 0.1970; Al 0.1211 0.1892 0.1359; N 0.4043 0.1946 0.9967; N 0.2251 0.2722 0.0708; N 0.0498 0.3258 0.1478; C 0.3381 0.3725 0.9916; C 0.2501 0.4551 0.0176; C 0.3232 0.2795 0.0196; C 0.1487 0.4480 0.0702; C 0.6332 0.0480 0.9348; C 0.7810 0.2653 0.9349; C 0.3592 0.2035 0.8629; C 0.8466 0.3187 0.2589; C 0.6792 0.4599 0.1574; C 0.1097 0.5015 0.2288; C 0.8797 0.1058 0.1036; C 0.3481 0.1358 0.1937; C 0.1376 0.3540 0.0970; H 0.4170 0.3797 0.9504; H 0.2608 0.5271 0.9956; H 0.0779 0.5126 0.0899; H 0.3827 0.1330 0.0221; H 0.7328 0.0325 0.9768; H 0.7285 0.0324 0.8968; H 0.4951 0.9977 0.9307; H 0.7386 0.3414 0.9205; H 0.8952 0.2372 0.9043; H 0.8632 0.2686 0.9805; H 0.2303 0.1481 0.8600; H 0.4427 0.1979 0.8217; H 0.2865 0.2778 0.8634; H 0.7201 0.2664 0.2427; H 0.7869 0.3635 0.2952; H 0.9831 0.2753 0.2787; H 0.7194 0.5102 0.1212; H 0.5912 0.5033 0.1890; H 0.5713 0.4025 0.1370; H 0.2509 0.4692 0.2542; H 0.0293 0.5494 0.2597; H 0.1664 0.5495 0.1936; H 0.7618 0.1511 0.0763; H 0.7969 0.0712 0.1398; H 0.9301 0.0450 0.0748; H 0.5055 0.1626 0.1831; H 0.3565 0.0541 0.1950; H 0.3266 0.1608 0.2399"}, "gas": {"Al(C11H22N3Si2)(Me)2": {"search": "The learned potential OrbMol-v2 relaxed 24 shaken starts, with any groups turned, and no other isomer tried. DFT relaxed the shape that it has in the crystal's start, and the potential's lowest. They ended within 0.3 kJ/mol.", "ligand_atoms_at_bonding_distance": "Al has 2 C and 2 N", "dipole_D": 3.57, "structure_Å": "Si -2.417 -2.104 -2.687; Si 2.349 2.001 2.223; Al -0.365 -0.062 1.897; N -1.594 -1.337 -1.322; N -0.095 -0.079 -0.072; N 1.155 1.020 1.421; C 0.213 -0.111 -2.433; C 1.316 0.730 -2.274; C -0.494 -0.512 -1.286; C 1.731 1.179 -1.024; C -3.811 -3.055 -1.877; C -1.252 -3.268 -3.584; C -3.092 -0.804 -3.858; C 1.926 1.889 4.048; C 2.248 3.790 1.650; C 4.082 1.335 1.923; C -1.991 0.923 2.420; C 0.046 -1.804 2.723; C 0.996 0.755 0.100; H -0.092 -0.449 -3.421; H 1.869 1.045 -3.162; H 2.593 1.835 -0.910; H -1.975 -1.519 -0.394; H -3.429 -3.809 -1.171; H -4.408 -3.585 -2.636; H -4.493 -2.385 -1.329; H -0.384 -2.747 -4.014; H -1.779 -3.775 -4.409; H -0.872 -4.042 -2.899; H -3.791 -0.133 -3.333; H -3.639 -1.283 -4.686; H -2.300 -0.182 -4.299; H 1.973 0.846 4.403; H 0.911 2.269 4.244; H 2.628 2.480 4.657; H 2.455 3.891 0.573; H 2.976 4.419 2.188; H 1.243 4.202 1.836; H 4.351 1.351 0.855; H 4.163 0.293 2.270; H 4.834 1.932 2.465; H -2.129 1.841 1.825; H -1.957 1.226 3.481; H -2.905 0.316 2.303; H 0.943 -2.271 2.282; H -0.784 -2.524 2.618; H 0.231 -1.704 3.807"}}}, "run_times": ["r²SCAN single point on a molecule, to choose its spin, in VASP (47 atoms): 49 s on 16 vCPUs (AMD EPYC).", "rev-vdW-DF2 relaxation of a crystal and its cell in VASP (188 atoms): 1,909 s on 16 vCPUs (AMD EPYC).", "single points on a crystal, up to r²SCAN+rVV10, in VASP (188 atoms): 1,141 s on 16 vCPUs (AMD EPYC).", "single points on a crystal, up to PBE0, in VASP (188 atoms): 4,534 s on 32 vCPUs (AMD EPYC).", "rev-vdW-DF2 single point on a molecule in its crystal's shape, in VASP (47 atoms): 188 s on 16 vCPUs (AMD EPYC).", "a search of a molecule's shapes, with the learned potential OrbMol-v2 (47 atoms): 67 s on 8 vCPUs (Intel Xeon).", "rev-vdW-DF2 relaxation of a molecule in VASP, 2 runs (47 atoms): 647 to 924 s each on 16 vCPUs (AMD EPYC, Intel Xeon).", "single points on a molecule, up to r²SCAN+rVV10, in VASP (47 atoms): 539 s on 16 vCPUs (AMD EPYC).", "single points on a molecule, up to PBE0, in VASP (47 atoms): 447 s on 16 vCPUs (AMD EPYC)."]}